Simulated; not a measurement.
{"formula": "CrF5", "space_group": "Pbcm", "property": "surface energy and band edges", "of": {"face": "(1 0 0)", "termination": "F, with 2 F at 0.79 Å beneath it as cut"}, "method": {"name": "r²SCAN+U+rVV10 (U = 1 eV on Cr) on a slab, with HSE06 for the band edges that are marked so", "program": "dft", "known_error": "Magnets with a gap are untested, and on ten faces of other crystals ionisation energies were on average 0.8 eV too low in r²SCAN and 0.4 eV off in HSE06, and up to 1.7 and 1.1 too low. No slab in those tests had a U."}, "notes": ["The slab was started in the crystal's magnetic order, and no other was tried at the face.", "Layers, chains or molecules can stay where the learned potential left them, with forces under the limit, so the outer atoms' moves are unsure.", "The moments are sizes, for each element's outermost atoms, however deep those lie. Each is within a sphere whose radius is about 0.4 of its atom's shortest bond, so a change in that bond at the face changes the value by that alone.", "The cut breaks no bond between nearest neighbours.", "In the slab's middle, the orbitals that have a U started from the crystal's own filling. Near its faces they went on from a thinner slab's, which had started from that too. The free atoms were slightly shaken. The outer ions' other fillings weren't searched, and one may lie lower.", "The slab is bare and stoichiometric. A learned potential (PET-OMat) chose its cut and starting positions, from which r²SCAN+U+rVV10 relaxed it, with its middle held. A reconstruction may have been missed.", "The remaining notes are on the crystal's structure and ground state.", "In our tests on five chlorides and bromides, the gap in r²SCAN with a U was up to 1.5 eV too narrow. We have tested no fluoride, whose gap may be several eV too narrow.", "r²SCAN+U+rVV10 can choose the wrong magnetic order, or give one to a crystal that really has none."], "caution": "Some of these results are doubtful; see the notes after them.", "structure": {"cell": {"a": 7.477, "b": 7.506, "c": 5.501}, "sites": [["Cr", "4d", 0.2409, 0.0885, 0.25], ["F", "4c", 0.1511, 0.25, 0], ["F", "4d", 0.0245, 0.0216, 0.25], ["F", "4d", 0.4194, 0.2278, 0.25], ["F", "8e", 0.3141, 0.5507, 0.5254]], "relaxed_in": "r²SCAN+U+rVV10 (U = 1 eV on Cr)", "starting_structure": "a calculated one from the Materials Project", "slab": {"atoms": 72, "thickness_A": 22.4, "surface_cell": {"a": 5.5, "b": 7.51, "gamma": 90.0}}}, "values": {"surface_energy_J_per_m2": 0.12, "ionisation_energy_eV": 9.25, "electron_affinity_eV": 8.18, "ionisation_energy_hse06_eV": 10.93, "electron_affinity_hse06_eV": 7.82, "gap_at_face_eV": 1.08, "tensile_surface_stress_averaged_over_directions_N_per_m": 0.0, "outer_atoms_move_out_from_slab_middle_A": {"F": 0.04}, "moment_within_spheres_of_topmost_atoms_μB": {"Cr": 0.83}, "their_moment_within_spheres_in_the_crystal_μB": {"Cr": 0.84}}, "ground_state": {"method": "r²SCAN+U+rVV10", "program": "dft", "energy_above_hull_meV_per_atom": 0, "magnetic_order": "antiferromagnetic"}, "notes_on_the_results": {"notes": ["In HSE06 the crystal and the slab may have their open shells in different states, so its band edges are less sure.", "Another cut of this face gives 0.11 J/m²."]}, "run_times": {"this_property": ["The learned potential PET-OMat, first guess at the structure, which DFT may not use (24 atoms): 10 s on 4 vCPUs (AMD EPYC).", "The learned potential PET-OMat, screening and relaxations of candidate slabs, 4 runs (at most 96 atoms): from 1.8 min (1 face) to 13 min (12 faces) on 16 vCPUs, summing to 21 min.", "r²SCAN+U+rVV10 relaxation in a fixed cell, 15 runs (spin-polarised): from 45 s (24 atoms, 48 k-points, 6 steps) to 4.9 min (72 atoms, 12 k-points, cell with vacuum, 8 steps) on 16 vCPUs (AMD EPYC), summing to 36 min.", "r²SCAN+U+rVV10 single point, 21 runs (spin-polarised): from 12 s (24 atoms, 40 k-points) to 2.4 min (72 atoms, 24 k-points, cell with vacuum) on 16 vCPUs (AMD EPYC), summing to 20 min.", "r²SCAN+U+rVV10 single point with band energies, 6 runs (spin-polarised): from 16 s (24 atoms, 36 k-points, bands at 1 k-point) to 5.5 min (72 atoms, 24 k-points, bands at 29 k-points, cell with vacuum) on 16 vCPUs (AMD EPYC), summing to 17 min.", "HSE06 single point with band energies (24 atoms, 36 k-points, bands at 2 k-points, spin-polarised): 2.0 min on 16 vCPUs (AMD EPYC).", "HSE06 single point, 5 runs (48 atoms, spin-polarised, cell with vacuum): from 50 min (6 k-points) to 3.3 h (9 k-points) on 16 vCPUs (AMD EPYC), summing to 7.0 h.", "Together these used 138 vCPU-hours.", "These runs were for 6 cuts of its faces together."]}}